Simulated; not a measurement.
{"formula": "YMgCu", "space_group": "P-62m", "property": "relaxed structure and formation energy", "method": {"name": "r²SCAN", "program": "dft", "known_error": "On alloys and other crystals with few anions or none in our tests, it missed measured formation enthalpies by 0.05 eV per atom and volumes by 1.5% on average."}, "notes": ["A learned potential took the relaxation's first steps, and DFT finished it. No distortion of lower symmetry was looked for, except any that an order of spins or orbitals brings, so the crystal may be unstable against one.", "The hull is built from a list of measured and predicted phases of these elements, in the same method. Most of those were relaxed by a learned potential and then loosely by DFT, which in a few left the potential's cell as it was.", "In our tests the cohesive energies of 22 transition metals missed by 0.4 eV per atom on average, and a compound carries its elements' errors in proportion.", "The states at the Fermi level are averaged over about 0.1 eV.", "A label such as Cu1 counts that element's sites, in the structure's order.", "The formation energy is relative to hcp Y (ferromagnetic in r²SCAN, unlike the real metal; the moments lower it by about 40 meV per atom), hcp Mg and fcc Cu."], "structure": {"cell": {"a": 7.44, "c": 4.005}, "sites": [["Y", "3f", 0.4139, 0, 0], ["Mg", "3g", 0.7587, 0, 0.5], ["Cu", "1a", 0, 0, 0], ["Cu", "2d", "1/3", "2/3", 0.5]], "relaxed_in": "r²SCAN", "before_relaxation": {"source": "a calculated one from the Materials Project", "space_group": "P-62m", "cell": {"a": 7.447, "c": 3.986}, "sites": [["Y", "3f", 0.4142, 0, 0], ["Mg", "3g", 0.7585, 0, 0.5], ["Cu", "1a", 0, 0, 0], ["Cu", "2d", "1/3", "2/3", 0.5]]}}, "values": {"formation_energy_eV_per_atom": -0.204, "energy_above_hull_meV_per_atom": 1, "cohesive_energy_eV_per_atom": 3.45, "band_gap_eV": 0.0, "states_at_fermi_level_per_eV_per_atom": 0.77, "unenhanced_sommerfeld_coefficient_mJ_per_K2_per_mol_of_atoms": 1.81, "density_g_per_cm3": 4.59, "volume_Å3_per_atom": 21.33, "magnetic_order": "none", "dimensions_of_bonding": 3, "is_polar": false, "nearest_neighbours_Å": {"Mg–Cu": 2.69, "Y–Cu": 3.01}, "neighbours": {"Y": "5 Cu (4 at 3.01 and 1 at 3.08 Å) and 6 Mg (2 at 3.25 and 4 at 3.34 Å)", "Mg": "4 Cu (2 at 2.69 and 2 at 2.88 Å), 2 Mg at 3.11 Å and 6 Y (2 at 3.25 and 4 at 3.34 Å)", "Cu1": "6 Mg at 2.69 Å and 3 Y at 3.08 Å", "Cu2": "3 Mg at 2.88 Å and 6 Y at 3.01 Å"}, "shortest_distances_of_other_pairs_Å": {"Y–Y": 3.88}, "lowest_mixture_of_other_formulas": [{"formula": "Y2MgCu2", "space_group": "P4/mbm", "share_of_atoms": 0.635, "formation_energy_eV_per_atom": -0.232, "structure_is_from": "the Materials Project"}, {"formula": "Y5Mg13Cu5", "space_group": "Cmcm", "share_of_atoms": 0.365, "formation_energy_eV_per_atom": -0.157, "structure_is_from": "the Materials Project"}], "energy_above_that_mixture_meV_per_atom": 1}, "notes_on_the_results": {"notes": ["Another structure of this formula, one from Alexandria in space group Pmma, lies 2 meV per atom above the crystal, which counts as a tie, and has nearly the same volume.", "The relaxed crystal is itself among the listed phases, one from the Materials Project, and the Materials Project or the COD lists a sample in its space group.", "No lower state came from starting with parallel or opposed spins."]}, "run_times": {"relaxation_and_ground_state": ["r²SCAN single point, 11 runs: from 13 s (9 atoms, 225 k-points, light settings) to 2.2 min (9 atoms, 225 k-points, spin-polarised, light settings) on 4 vCPUs, summing to 9.8 min.", "r²SCAN single point, 3 runs (18 atoms, spin-polarised, light settings): from 54 s (162 k-points) to 73 s (180 k-points) on 16 vCPUs (AMD EPYC), summing to 3.1 min.", "r²SCAN relaxation (9 atoms, 250 k-points, 5 steps): 1.8 min on 4 vCPUs (AMD EPYC).", "r²SCAN single point with band energies (9 atoms, 270 k-points, bands at 120 k-points): 9 s on 16 vCPUs (AMD EPYC).", "Together these used 98 vCPU-minutes."]}}